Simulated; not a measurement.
{"material": "C2/c Cu₆Sn₅(110) on R-3m Bi(01-12)", "family": "joints between two conductors", "design": {"substrate": "Bi", "film": "Cu6Sn5", "fit": 1}, "method": "One abrupt interface between two stoichiometric slabs in vacuum, at 0 K, with the film strained to the substrate. Indices are on the axes of each space group's standard setting. Each crystal was relaxed beforehand in r²SCAN+rVV10 in VASP. The learned potential PET-MAD ranked its faces and endings, and with D3 chose the arrangement, and but for magnetic metals and some other magnets set the film's thinning and inner displacements and each slab's far face, which DFT holds as they are. r²SCAN+rVV10 in our DFT code (PAW, 480 eV, dipole correction) relaxed up to 6 Å on each side of the interface, and the same atoms of each slab alone, for up to three pairs of endings. The values are those of the pair with the highest work of separation less the cost of its two cuts, which is the potential's less what the bare slabs gain in DFT. That pair's bare film is then compared, by its shape, with a table, made once beforehand, of the substrates that this library's calculations relaxed for the same cut of its face. Here the most like of them lies clearly above the lowest in a cell that tiles this one, of those with no more paired anions. So the film is also started from that lowest slab, strained to fit, and relaxed and run in the same way as the search's. It ends 0.13 J/m² lower, so the work of separation, the film's bare levels and the contact potential are that film's.", "check_against_measurements": {"summary": "The works were compared with published values for 30 pairs. The 6 pairs of solid elements, whose values rest on estimated surface energies, were 0.27 J/m² off (root mean square), but the 24 of a metal on a carbide, nitride or boride, mostly measured as liquid drops and then raised by 28% (the median by which the solid metals' calculated surface energies exceed their liquids' measured surface tensions), were 1.3 J/m² too high on average, and their differences hardly beat predicting none (1.15 against 1.26 J/m²). The work functions of 41 faces, nearly all of elements, were 0.31 eV off, and 0.11 eV too low on average. Works between other compounds, and the distance, are unchecked. About a fifth of the library was added after this comparison: most of its magnets, ordered alloys and semimetals, every crystal of over 24 atoms, and those with Pr, Nd or a noble gas.", "properties": {"work of separation": {"bar": "missed, with an error in a change of 1.18 J/m², against a bar of 0.45 and 1.44 for predicting no change", "least_change_taken_as_resolved": "1.45 J/m²"}, "contact potential": {"bar": "missed, with an error in a change of 0.41 eV, against a bar of 0.30 and 0.82 for predicting no change", "least_change_taken_as_resolved": "0.45 eV"}}}, "warnings": ["So thin a slab of Bi(01-12) tends to pair its four planes into two bilayers, and then lacks the bulk's interior.", "Nothing tests how far the two crystals would react in time, or whether this interface could be grown. Other faces, endings or oxygen contents can give very different values."], "caution": "Some of these results are doubtful; see the notes after them.", "substrate": {"formula": "Bi", "space_group": "R-3m", "lattice_lengths_A": [4.524, 4.524, 12.052], "face": "(01-12)", "cells_in_the_ending": 1, "outer_planes_before_relaxing": "Bi₂, Bi₂ at 3.4 Å", "bare_work_function_eV": 4.08}, "film": {"formula": "Cu6Sn5", "space_group": "C2/c", "lattice_lengths_A": [10.944, 7.237, 9.824], "face": "(110)", "cells_in_the_ending": 1, "outer_planes_before_relaxing": "Cu₂, Sn at 0.3 Å, Cu₂Sn₂ at 1.3 Å, Cu at 1.6 Å", "on_the_relaxed_bare_face": "each element's outermost atom lies at a depth of 0.0 Å for Sn and 0.9 Å for Cu", "note": "The lattice lengths are the unstrained crystal's, and the bare levels the strained film's.", "bare_work_function_eV": 4.44}, "fit": "2 cells of Cu₆Sn₅(110) on 6 of Bi(01-12), with [1-10] along [20-2-1], in 130.1 Å² and 136 atoms; the film is strained by +4.3% and −2.5% in the plane and −0.7% along its normal", "values": {"work_of_separation_J_per_m2": 0.87, "shortest_distance_across_A": 2.7, "contact_potential_eV": 0.35}, "standard_errors": {"contact_potential_eV": 0.1}, "definitions": {"work_of_separation_J_per_m2": "The energy to part the interface into two relaxed slabs, with the film still strained.", "shortest_distance_across_A": "The shortest distance between an atom of the substrate and one of the film.", "contact_potential_eV": "The film's work function less the substrate's, on the bare faces that join.", "standard_errors": "Rough allowances for tied endings, a field in a slab, charge in r²SCAN's bands or a semimetal's gap on the k-mesh. They aren't statistical, and leave out the method's own error."}, "search": ["the learned potential PET-MAD, with D3's dispersion, relaxed 48 placings of 3 pairs of endings, and has a work of separation of 1.04 J/m² for this one, against its own bare slabs", "Bi ends, before relaxing and in one cell of its face, in Bi₂, Bi₂ at 3.4 Å", "Cu₆Sn₅ ends, before relaxing and in one cell of its face, in Cu₂, Sn at 0.3 Å, Cu₂Sn₂ at 1.3 Å, Cu at 1.6 Å"], "other_endings": ["with Cu₆Sn₅ ending in CuSn, Cu₂Sn₂ at 1.0 Å, Cu at 1.3 Å, Sn at 1.9 Å (the cut goes through a plane of Cu₂Sn, and leaves it partly filled, with CuSn), the search's own cells rank 0.09 J/m² behind in the same DFT, and that pair was taken no further", "with Cu₆Sn₅ ending in Sn, CuSn at 0.7 Å, CuSn at 1.1 Å, Cu₂Sn₂ at 2.1 Å, the search's own cells rank 0.23 J/m² behind in the same DFT, and that pair was taken no further"], "bonding": "shortest distance across 2.70 Å (Cu–Bi, the film's atom first); contacts within 1.17 times their covalent radii and 0.7 Å of both atoms' shortest: Cu–Bi 13.1 per nm² at 2.70–3.07 Å, Sn–Bi 3.1 per nm² at 3.06–3.15 Å", "structure": {"cell_A": [[4.524, 4.792, 0.0], [-13.571, 14.375, 0.0], [0.0, 0.0, 35.84]], "symbols": "Bi Bi Bi Bi Bi Bi Bi Bi Bi Bi Bi Bi Bi Bi Bi Bi Bi Bi Bi Bi Bi Bi Bi Bi Bi Bi Bi Bi Bi Bi Bi Bi Bi Bi Bi Bi Bi Bi Bi Bi Bi Bi Bi Bi Bi Bi Bi Bi Sn Sn Cu Cu Sn Sn Sn Cu Cu Cu Sn Cu Cu Sn Cu Cu Cu Sn Sn Sn Cu Cu Sn Sn Cu Cu Sn Sn Sn Cu Cu Cu Sn Cu Cu Sn Cu Cu Cu Sn Sn Sn Cu Cu Sn Sn Cu Cu Sn Sn Sn Cu Cu Cu Sn Cu Cu Sn Cu Cu Cu Sn Sn Sn Cu Cu Sn Sn Cu Cu Sn Sn Sn Cu Cu Cu Sn Cu Cu Sn Cu Cu Cu Sn Sn Sn Cu Cu", "substrate_atoms": 48, "positions_from_the_learned_potential_A": [[-9.06, 12.61, 6.51], [-6.79, 9.84, 6.58], [-6.79, 10.13, 9.63], [-9.05, 12.19, 9.59], [-4.7, 12.52, 12.96], [-6.91, 9.82, 12.95], [-6.76, 10.2, 16.31], [-9.41, 11.88, 16.63], [-9.06, 17.4, 6.51], [-6.79, 14.63, 6.58], [-6.79, 14.93, 9.63], [-9.05, 16.98, 9.59], [-9.25, 12.25, 13.42], [-7.05, 14.37, 13.69], [-7.05, 14.19, 16.82], [-8.02, 17.84, 16.43], [-4.53, 7.82, 6.51], [-2.27, 5.05, 6.58], [-2.27, 5.34, 9.63], [-4.53, 7.4, 9.59], [0.41, 7.97, 13.26], [-2.01, 5.38, 13.16], [-1.85, 5.95, 16.46], [-3.56, 8.44, 15.52], [-4.53, 12.61, 6.51], [-2.27, 9.84, 6.58], [-2.27, 10.13, 9.63], [-4.53, 12.19, 9.59], [-4.84, 7.62, 12.78], [-1.99, 9.83, 12.96], [-1.14, 10.55, 16.38], [-3.75, 12.27, 15.91], [-0.01, 3.03, 6.51], [-11.32, 14.63, 6.58], [-11.32, 14.93, 9.63], [-0.01, 2.61, 9.59], [-9.14, 17.18, 12.81], [-11.35, 14.33, 12.85], [-10.52, 15.85, 15.5], [0.46, 3.1, 16.15], [-0.01, 7.82, 6.51], [2.25, 5.05, 6.58], [2.25, 5.34, 9.63], [-0.01, 7.4, 9.59], [0.09, 3.27, 12.98], [2.46, 5.13, 12.84], [3.04, 5.43, 15.88], [0.66, 7.7, 16.42], [-1.93, 4.74, 29.33], [0.84, 6.67, 28.93], [-4.09, 6.06, 28.41], [-0.9, 2.47, 28.33], [1.77, 3.09, 28.44], [-6.2, 7.47, 27.69], [-1.0, 8.87, 27.65], [-3.6, 8.26, 27.36], [-0.14, 4.62, 27.27], [2.45, 5.36, 27.23], [-2.37, 5.93, 26.52], [-3.16, 10.43, 26.27], [0.23, 6.82, 26.2], [-1.73, 2.89, 25.84], [-2.03, 8.27, 25.26], [-3.99, 4.23, 25.14], [-0.52, 0.58, 25.09], [1.35, 4.5, 25.04], [-4.74, 8.6, 24.93], [-1.44, 10.53, 24.03], [-3.32, 6.38, 24.02], [-0.04, 2.67, 23.73], [-0.49, 6.96, 23.57], [-2.28, 4.19, 22.97], [-2.72, 8.44, 22.76], [0.51, 4.78, 22.47], [3.15, 5.43, 22.5], [1.93, 2.53, 21.71], [-4.13, 6.59, 21.47], [-2.26, 10.54, 21.49], [1.14, 6.95, 21.42], [-0.72, 2.92, 21.29], [-1.08, 8.21, 20.59], [0.37, 0.75, 20.37], [-3.04, 4.35, 20.33], [-0.41, 5.22, 19.9], [-5.21, 5.64, 19.25], [-2.61, 6.47, 19.19], [0.75, 2.89, 19.13], [-1.91, 2.23, 19.08], [-3.41, 10.89, 19.07], [-4.6, 8.03, 18.37], [-2.0, 8.61, 18.1], [1.31, 5.05, 17.92], [-8.71, 11.92, 29.33], [-5.94, 13.85, 28.93], [-10.88, 13.24, 28.41], [-7.69, 9.66, 28.33], [-5.02, 10.28, 28.44], [-12.98, 14.66, 27.69], [-7.78, 16.05, 27.65], [-10.38, 15.45, 27.36], [-6.93, 11.81, 27.27], [-4.33, 12.55, 27.23], [-9.15, 13.11, 26.52], [-9.95, 17.61, 26.27], [-6.55, 14.01, 26.2], [-8.52, 10.08, 25.84], [-8.82, 15.46, 25.26], [-10.78, 11.42, 25.14], [-7.31, 7.77, 25.09], [-5.43, 11.68, 25.04], [-11.53, 15.79, 24.93], [-8.22, 17.72, 24.03], [-10.11, 13.57, 24.02], [-6.82, 9.85, 23.73], [-7.28, 14.15, 23.57], [-9.09, 11.37, 22.95], [-9.5, 15.63, 22.76], [-6.27, 11.96, 22.49], [-3.64, 12.62, 22.5], [-4.86, 9.71, 21.72], [-10.88, 13.76, 21.45], [-9.04, 17.73, 21.49], [-5.64, 14.14, 21.41], [-7.52, 10.09, 21.29], [-7.89, 15.39, 20.58], [-6.43, 7.92, 20.36], [-9.81, 11.52, 20.26], [-7.16, 12.39, 19.95], [-12.01, 12.83, 19.27], [-9.35, 13.62, 19.08], [-6.03, 10.07, 19.15], [-8.67, 9.38, 19.02], [3.36, 3.76, 19.07], [-11.38, 15.2, 18.4], [-8.87, 15.87, 18.08], [-5.48, 12.18, 17.94]], "relaxed_positions_A": [[-9.06, 12.61, 6.51], [-6.79, 9.84, 6.58], [-6.79, 10.13, 9.63], [-9.05, 12.19, 9.59], [-4.65, 12.47, 12.96], [-6.89, 9.72, 12.87], [-6.77, 10.21, 16.4], [-9.41, 11.88, 16.54], [-9.06, 17.4, 6.51], [-6.79, 14.63, 6.58], [-6.79, 14.93, 9.63], [-9.05, 16.98, 9.59], [-9.2, 12.27, 13.3], [-6.98, 14.37, 13.55], [-6.94, 14.28, 16.72], [-7.99, 17.81, 16.43], [-4.53, 7.82, 6.51], [-2.27, 5.05, 6.58], [-2.27, 5.34, 9.63], [-4.53, 7.4, 9.59], [0.33, 7.89, 13.08], [-2.02, 5.25, 12.99], [-1.67, 6.11, 16.52], [-3.46, 8.63, 15.56], [-4.53, 12.61, 6.51], [-2.27, 9.84, 6.58], [-2.27, 10.13, 9.63], [-4.53, 12.19, 9.59], [-4.78, 7.56, 12.82], [-2.08, 9.74, 12.89], [-0.91, 10.56, 16.46], [-3.66, 12.17, 15.93], [-0.01, 3.03, 6.51], [-11.32, 14.63, 6.58], [-11.32, 14.93, 9.63], [-0.01, 2.61, 9.59], [-9.08, 17.14, 12.78], [-11.35, 14.36, 12.84], [-10.49, 15.84, 15.54], [0.44, 3.05, 16.23], [-0.01, 7.82, 6.51], [2.25, 5.05, 6.58], [2.25, 5.34, 9.63], [-0.01, 7.4, 9.59], [0.04, 3.08, 12.9], [2.4, 4.98, 12.83], [3.01, 5.35, 15.87], [0.87, 7.79, 16.23], [-1.98, 4.74, 29.35], [0.79, 6.67, 28.96], [-4.14, 6.07, 28.43], [-0.95, 2.48, 28.36], [1.72, 3.1, 28.47], [-6.25, 7.48, 27.72], [-1.05, 8.88, 27.67], [-3.65, 8.27, 27.38], [-0.19, 4.63, 27.29], [2.4, 5.37, 27.25], [-2.42, 5.94, 26.54], [-3.21, 10.44, 26.29], [0.18, 6.83, 26.22], [-1.78, 2.9, 25.86], [-2.08, 8.28, 25.29], [-4.04, 4.24, 25.16], [-0.57, 0.59, 25.11], [1.3, 4.5, 25.07], [-4.79, 8.61, 24.96], [-1.49, 10.54, 24.06], [-3.37, 6.39, 24.05], [-0.09, 2.68, 23.75], [-0.54, 6.97, 23.59], [-2.31, 4.19, 22.98], [-2.74, 8.45, 22.78], [0.46, 4.79, 22.5], [3.1, 5.45, 22.51], [1.91, 2.53, 21.74], [-4.14, 6.61, 21.45], [-2.27, 10.56, 21.52], [1.1, 6.98, 21.45], [-0.73, 2.91, 21.28], [-1.13, 8.24, 20.61], [0.33, 0.76, 20.37], [-3.07, 4.39, 20.35], [-0.4, 5.23, 19.91], [-5.23, 5.67, 19.26], [-2.62, 6.48, 19.15], [0.7, 2.88, 19.11], [-2.0, 2.26, 19.08], [-3.44, 10.94, 19.11], [-4.62, 8.07, 18.4], [-2.04, 8.67, 18.11], [1.33, 5.02, 17.95], [-8.76, 11.93, 29.35], [-5.99, 13.86, 28.96], [-10.93, 13.25, 28.43], [-7.74, 9.67, 28.36], [-5.07, 10.28, 28.47], [-13.03, 14.67, 27.72], [-7.83, 16.06, 27.67], [-10.43, 15.46, 27.38], [-6.98, 11.82, 27.29], [-4.38, 12.56, 27.25], [-9.2, 13.12, 26.54], [-10.0, 17.62, 26.29], [-6.6, 14.02, 26.22], [-8.57, 10.09, 25.86], [-8.87, 15.47, 25.29], [-10.83, 11.43, 25.16], [-7.36, 7.78, 25.11], [-5.48, 11.69, 25.07], [-11.58, 15.8, 24.96], [-8.27, 17.73, 24.06], [-10.16, 13.58, 24.05], [-6.87, 9.86, 23.75], [-7.33, 14.16, 23.59], [-9.13, 11.38, 22.96], [-9.52, 15.62, 22.76], [-6.33, 11.98, 22.5], [-3.69, 12.63, 22.52], [-4.89, 9.73, 21.75], [-10.92, 13.75, 21.46], [-9.05, 17.74, 21.51], [-5.69, 14.16, 21.44], [-7.55, 10.1, 21.29], [-7.92, 15.4, 20.57], [-6.44, 7.95, 20.41], [-9.82, 11.52, 20.3], [-7.19, 12.41, 19.95], [-12.02, 12.83, 19.26], [-9.41, 13.59, 19.09], [-6.06, 10.09, 19.16], [-8.69, 9.39, 19.03], [3.34, 3.73, 19.09], [-11.4, 15.22, 18.39], [-8.87, 15.84, 18.08], [-5.48, 12.22, 17.92]], "largest_force_eV_per_A": 0.069}, "notes_on_the_results": {"warnings": ["Bi has few states at its Fermi level, which its faces, strain or doping can therefore move, and it's calculated without spin–orbit coupling. On this k-mesh its slab shows a gap of 0.21 eV, within which that level is unsure, and the standard errors allow half of it.", "The joined cell has rearranged, moving an atom of Bi in Bi by 2.0 Å, and another search could end elsewhere.", "Alone, the slab of Cu₆Sn₅ has rearranged, moving an atom of Cu by 3.3 Å. Its bare levels are that slab's, and the work is measured against it.", "The joined cell is the search's own, and wasn't started again from the lower bare film, so it may not be the lowest. A lower one would have a higher work, and could have another line-up and dipole.", "The comparison with measurements had each search's own bare slabs and joined cell, so it doesn't test a work that is found this way."]}, "run_times": ["structure search with the learned potential PET-MAD and D3 (136 atoms): 297 s on 16 vCPUs (Intel Xeon).", "r²SCAN+rVV10 relaxation of a slab in our DFT code, 7 runs (48 to 136 atoms): 100 to 1,688 s each on 16 vCPUs (Intel Xeon).", "r²SCAN+rVV10 single point of a slab in our DFT code, 3 runs (136 atoms): 239 to 468 s each on 60 vCPUs (AMD EPYC, Intel Xeon).", "r²SCAN+rVV10 single point of a slab in our DFT code, 4 runs (48 to 88 atoms): 138 to 488 s each on 16 vCPUs (Intel Xeon).", "r²SCAN+rVV10 relaxation of the film that starts from the table's slab in our DFT code (88 atoms): 316 s on 16 vCPUs (Intel Xeon).", "r²SCAN+rVV10 single point of the film that starts from the table's slab in our DFT code (88 atoms): 232 s on 16 vCPUs (Intel Xeon)."]}